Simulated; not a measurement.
{"series": "A metal's adatom takes a ligand from the terrace and desorbs (the metal and its face: W on W(110); the atoms of that element that it already has: 2; its other ligands, which are O atoms: 0; the atoms of that element on the cell's terrace: 1)", "what_changes": "the element that it takes", "about": "These values are gathered from the members' own records, and the series may have further members that aren't given here. A pair of members is compared in the methods that have both. The methods disagree on it if two put it in opposite orders, each by more than any stated margin, and it's otherwise too close to tell if one is within that margin. Signs are counted likewise. A percentage is null where the mean size is within the margin. Agreement between methods doesn't show that they're right.", "quantities": [{"quantity": "the barrier to the ligand's uptake, from the lowest earlier minimum, in eV", "methods_and_checks": ["Plane-wave PAW DFT on slabs in the DFT code, with no zero-point terms. A learned potential proposed the structures, r²SCAN+rVV10 converged them, and any other method is a single point on those. This sort of step hasn't been checked against measurements. In a related check of 14 measured bonds of H, O, Cl and I atoms to metals, r²SCAN+rVV10 overbound by a mean 12% (28% in the four with a halogen), where RPBE erred by 5%. RPBE has no dispersion term, so can put a state that dispersion binds, as it does a large adsorbed molecule, far too high. The methods' agreement is therefore also counted without it. Each member's path starts from just one arrangement. So a difference of several tenths of an eV, or as much as a barrier itself, may only reflect the side from which the ligand comes, or a missed path."], "members": [{"member": "O", "note": "Its own record lists a doubt. It counts from a form of the surface 0.32 eV below the prepared one. The barrier counts from before a move of 5.3 Å to the path's start, whose own saddle wasn't located. ", "r²SCAN+rVV10": 1.47, "rev-vdW-DF2": 1.44, "RPBE": 1.58}, {"member": "F", "note": "Its own record lists a doubt. The barrier counts from before a move of 2.4 Å to the path's start, whose own saddle wasn't located. ", "r²SCAN+rVV10": 0.79, "rev-vdW-DF2": 0.72, "RPBE": 0.46}, {"member": "Cl", "note": "Its own record lists a doubt.", "r²SCAN+rVV10": 1.25, "rev-vdW-DF2": 1.15, "RPBE": 0.9}, {"member": "Br", "note": "Its own record lists a doubt.", "r²SCAN+rVV10": 1.44, "rev-vdW-DF2": 1.32, "RPBE": 1.26}, {"member": "I", "note": "Another ligand's bond also changes on the way, so the path isn't that of this uptake alone. One of its adsorbed product's ligands still sits in a hollow of the terrace."}], "agreement": {"margin": 0.03, "all methods but RPBE": {"on_each_member's_sign": {"agree": 4, "disagree": 0}, "on_each_pair's_order": {"agree": 5, "disagree": 0, "too_close_to_tell": 1}}, "all methods": {"on_each_member's_sign": {"agree": 4, "disagree": 0}, "on_each_pair's_order": {"agree": 5, "disagree": 0, "too_close_to_tell": 1}}, "rev-vdW-DF2 against r²SCAN+rVV10": {"on_each_member's_sign": {"agree": 4, "disagree": 0}, "on_each_pair's_order": {"agree": 5, "disagree": 0, "too_close_to_tell": 1}, "mean_difference": -0.08, "mean_absolute_difference_as_percent_of_the_mean_size": 6.5, "mean_absolute_difference_in_changes_between_members_as_percent_of_their_mean_size": 13.5}, "RPBE against r²SCAN+rVV10": {"on_each_member's_sign": {"agree": 4, "disagree": 0}, "on_each_pair's_order": {"agree": 5, "disagree": 0, "too_close_to_tell": 1}, "mean_difference": -0.187, "mean_absolute_difference_as_percent_of_the_mean_size": 19.6, "mean_absolute_difference_in_changes_between_members_as_percent_of_their_mean_size": 68.6}}}, {"quantity": "the reaction energy of the ligand's uptake, to the lowest adsorbed product found, in eV", "methods_and_checks": ["Plane-wave PAW DFT on slabs in the DFT code, with no zero-point terms. A learned potential proposed the structures, r²SCAN+rVV10 converged them, and any other method is a single point on those. This sort of step hasn't been checked against measurements. In a related check of 14 measured bonds of H, O, Cl and I atoms to metals, r²SCAN+rVV10 overbound by a mean 12% (28% in the four with a halogen), where RPBE erred by 5%. RPBE has no dispersion term, so can put a state that dispersion binds, as it does a large adsorbed molecule, far too high. The methods' agreement is therefore also counted without it."], "members": [{"member": "O", "note": "Its own record lists a doubt. It counts from a form of the surface 0.32 eV below the prepared one.", "r²SCAN+rVV10": 1.13, "rev-vdW-DF2": 1.05, "RPBE": 0.82}, {"member": "F", "note": "Its own record lists a doubt.", "r²SCAN+rVV10": 0.06, "rev-vdW-DF2": 0.05, "RPBE": -0.14}, {"member": "Cl", "note": "Its own record lists a doubt.", "r²SCAN+rVV10": 0.99, "rev-vdW-DF2": 0.91, "RPBE": 0.63}, {"member": "Br", "note": "Its own record lists a doubt.", "r²SCAN+rVV10": 1.16, "rev-vdW-DF2": 1.06, "RPBE": 0.85}, {"member": "I", "note": "Its own record lists a doubt. One of its adsorbed product's ligands still sits in a hollow of the terrace.", "r²SCAN+rVV10": 0.66, "rev-vdW-DF2": 0.6, "RPBE": 0.58}], "agreement": {"margin": 0.03, "all methods but RPBE": {"on_each_member's_sign": {"agree": 5, "disagree": 0}, "on_each_pair's_order": {"agree": 9, "disagree": 0, "too_close_to_tell": 1}}, "all methods": {"on_each_member's_sign": {"agree": 4, "disagree": 1}, "on_each_pair's_order": {"agree": 9, "disagree": 0, "too_close_to_tell": 1}}, "rev-vdW-DF2 against r²SCAN+rVV10": {"on_each_member's_sign": {"agree": 5, "disagree": 0}, "on_each_pair's_order": {"agree": 9, "disagree": 0, "too_close_to_tell": 1}, "mean_difference": -0.066, "mean_absolute_difference_as_percent_of_the_mean_size": 8.2, "mean_absolute_difference_in_changes_between_members_as_percent_of_their_mean_size": 7.5}, "RPBE against r²SCAN+rVV10": {"on_each_member's_sign": {"agree": 4, "disagree": 1}, "on_each_pair's_order": {"agree": 9, "disagree": 0, "too_close_to_tell": 1}, "mean_difference": -0.252, "mean_absolute_difference_as_percent_of_the_mean_size": 31.5, "mean_absolute_difference_in_changes_between_members_as_percent_of_their_mean_size": 25.1}}}, {"quantity": "the desorption energy of the lowest adsorbed product found, in eV", "methods_and_checks": ["Plane-wave PAW DFT on slabs in the DFT code, with no zero-point terms. A learned potential proposed the structures, r²SCAN+rVV10 converged them, and any other method is a single point on those. This sort of step hasn't been checked against measurements. In a related check of 14 measured bonds of H, O, Cl and I atoms to metals, r²SCAN+rVV10 overbound by a mean 12% (28% in the four with a halogen), where RPBE erred by 5%. RPBE has no dispersion term, so can put a state that dispersion binds, as it does a large adsorbed molecule, far too high. The methods' agreement is therefore also counted without it."], "members": [{"member": "O", "note": "Its own record lists a doubt.", "r²SCAN+rVV10": 6.63, "rev-vdW-DF2": 5.99, "RPBE": 4.79}, {"member": "F", "note": "Its own record lists a doubt.", "r²SCAN+rVV10": 5.59, "rev-vdW-DF2": 5.41, "RPBE": 4.17}, {"member": "Cl", "note": "Its own record lists a doubt.", "r²SCAN+rVV10": 5.78, "rev-vdW-DF2": 5.75, "RPBE": 4.19}, {"member": "Br", "note": "Its own record lists a doubt.", "r²SCAN+rVV10": 5.97, "rev-vdW-DF2": 5.92, "RPBE": 4.29}, {"member": "I", "note": "Its own record lists a doubt. One of its adsorbed product's ligands still sits in a hollow of the terrace.", "r²SCAN+rVV10": 7.25, "rev-vdW-DF2": 6.96, "RPBE": 4.78}], "agreement": {"margin": 0.03, "all methods but RPBE": {"on_each_member's_sign": {"agree": 5, "disagree": 0}, "on_each_pair's_order": {"agree": 10, "disagree": 0}}, "all methods": {"on_each_member's_sign": {"agree": 5, "disagree": 0}, "on_each_pair's_order": {"agree": 8, "disagree": 0, "too_close_to_tell": 2}}, "rev-vdW-DF2 against r²SCAN+rVV10": {"on_each_member's_sign": {"agree": 5, "disagree": 0}, "on_each_pair's_order": {"agree": 10, "disagree": 0}, "mean_difference": -0.238, "mean_absolute_difference_as_percent_of_the_mean_size": 3.8, "mean_absolute_difference_in_changes_between_members_as_percent_of_their_mean_size": 35.0}, "RPBE against r²SCAN+rVV10": {"on_each_member's_sign": {"agree": 5, "disagree": 0}, "on_each_pair's_order": {"agree": 8, "disagree": 0, "too_close_to_tell": 2}, "mean_difference": -1.8, "mean_absolute_difference_as_percent_of_the_mean_size": 28.8, "mean_absolute_difference_in_changes_between_members_as_percent_of_their_mean_size": 56.4}}}, {"quantity": "the reaction energy, to the product in the gas, in eV", "methods_and_checks": ["Plane-wave PAW DFT on slabs in the DFT code, with no zero-point terms. A learned potential proposed the structures, r²SCAN+rVV10 converged them, and any other method is a single point on those. This sort of step hasn't been checked against measurements. In a related check of 14 measured bonds of H, O, Cl and I atoms to metals, r²SCAN+rVV10 overbound by a mean 12% (28% in the four with a halogen), where RPBE erred by 5%. RPBE has no dispersion term, so can put a state that dispersion binds, as it does a large adsorbed molecule, far too high. The methods' agreement is therefore also counted without it."], "members": [{"member": "O", "note": "Its own record lists a doubt. It counts from a form of the surface 0.32 eV below the prepared one.", "r²SCAN+rVV10": 7.76, "rev-vdW-DF2": 7.05, "RPBE": 5.62}, {"member": "F", "note": "Its own record lists a doubt.", "r²SCAN+rVV10": 5.65, "rev-vdW-DF2": 5.46, "RPBE": 4.03}, {"member": "Cl", "note": "Its own record lists a doubt.", "r²SCAN+rVV10": 6.78, "rev-vdW-DF2": 6.65, "RPBE": 4.82}, {"member": "Br", "note": "Its own record lists a doubt.", "r²SCAN+rVV10": 7.13, "rev-vdW-DF2": 6.98, "RPBE": 5.15}, {"member": "I", "note": "Its own record lists a doubt. One of its adsorbed product's ligands still sits in a hollow of the terrace.", "r²SCAN+rVV10": 7.91, "rev-vdW-DF2": 7.55, "RPBE": 5.37}], "agreement": {"margin": 0.03, "all methods but RPBE": {"on_each_member's_sign": {"agree": 5, "disagree": 0}, "on_each_pair's_order": {"agree": 10, "disagree": 0}}, "all methods": {"on_each_member's_sign": {"agree": 5, "disagree": 0}, "on_each_pair's_order": {"agree": 9, "disagree": 1}}, "rev-vdW-DF2 against r²SCAN+rVV10": {"on_each_member's_sign": {"agree": 5, "disagree": 0}, "on_each_pair's_order": {"agree": 10, "disagree": 0}, "mean_difference": -0.308, "mean_absolute_difference_as_percent_of_the_mean_size": 4.4, "mean_absolute_difference_in_changes_between_members_as_percent_of_their_mean_size": 24.9}, "RPBE against r²SCAN+rVV10": {"on_each_member's_sign": {"agree": 5, "disagree": 0}, "on_each_pair's_order": {"agree": 9, "disagree": 1}, "mean_difference": -2.05, "mean_absolute_difference_as_percent_of_the_mean_size": 29.1, "mean_absolute_difference_in_changes_between_members_as_percent_of_their_mean_size": 36.7}}}]}